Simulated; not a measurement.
{"step": "Si2H6* + I* → SiH3SiH2* + HI*", "face": "tetragonal MoSi₂(112)", "about": "Part of a network of reactions for the thermal atomic layer deposition of MoSi2 on itself. The slab was cut from the crystal at rev-vdW-DF2's lattice (a = 3.215, c = 7.867 Å), and is 8.3 Å thick, with its lowest 57% of atoms held and Si outermost. In rev-vdW-DF2 it had the lowest surface energy of 19 endings of 9 low-index faces that aren't polar, each in its smallest cell, at chemical potentials midway between those of the film's equilibria with its two neighbouring solids. In rev-vdW-DF2's tests of this slab with Cl, CO and an adatom, a finer k-mesh than the energies' moved an energy of adsorption by up to 0.02 eV (1.8%), a wider cell (where the site was the same) by 0.03 eV (2.3%), and more held layers by 0.09 eV (7.4%), where the percentages are of those energies' mean size. Its outer atoms shift off their symmetric places, in patterns that lie within 0.02 eV a cell of one another. The film is taken to be this form of the crystal, though it may grow in another, or be amorphous.", "method": "Plane-wave PAW DFT in our DFT code. rev-vdW-DF2 made the structures and vibrations, from starts that learned potentials proposed, and r²SCAN+rVV10, optB88-vdW and RPBE are single points on those structures. optB88-vdW is close kin to rev-vdW-DF2, so their agreement shows little, and RPBE has no dispersion, so it binds large fragments too weakly. A star marks what is adsorbed. Each fragment is alone in its cell on a clean face, where a film that grows is crowded and rough. Energies are electronic, with no zero-point energy unless they say so. The slab is Mo24Si60, with its lowest 48 atoms held, in a cell of 1.24 nm² by 25 Å, with a dipole correction. Its k-mesh is 2×2 shifted for structures and 3×3 for energies, which are extrapolated from a Gaussian smearing of 0.2 eV. Each energy had a search for lower electronic states. rev-vdW-DF2's also tested for a magnet, and the other methods have spin only where it found one. Wavenumbers are with the slab held still, so by the reduced mass the stretch of a bond to one of its atoms is too low, by up to about half where that atom is much the lighter. Reactants and products are each at their lowest found, and apart, from runs that aren't among those timed here. For a metal complex that any cycle doses, a whole silane, H2, O2, O3 and N2O, that is only among the forms in which it lands from the gas. Atoms count as bonded within 1.22 times the sum of their covalent radii plus 0.1 Å, and hollows of different stacking aren't told apart.", "search": "The learned potential PET-MAD began 36 scans and 80 guesses with the bonds half made, and refined the lowest, which it also tried at 24 other places. Another learned potential climbed from 32 copies of the lowest tops. DFT tried 3 of the lowest paths, and a lower one may exist. Moves between sites and conformers are taken to be faster than the step. One calculator jumped between all these structures, which is the likely cause of any warning on its trajectory's energy.", "known_errors": ["Against 15 barriers of small molecules on Ru, Rh, Ir and NiAl, derived from measurements (three are those of functionals that match molecular beams, one of them RPBE), the mean absolute error was 0.41 eV (46% of the mean size) in rev-vdW-DF2, 0.50 (55%) in r²SCAN+rVV10, 0.35 (39%) in optB88-vdW and 0.16 (18%) in RPBE. On average rev-vdW-DF2 put the 7 from the gas 0.56 eV (77%) too low, the 5 splittings on the surface 0.29 eV (31%) too low and the 3 recombinations 0.28 eV (22%) too high. In rev-vdW-DF2, 29 differences between them of over 0.2 eV (0.87 on average) were 58% off, and 86% had the right sign. So rev-vdW-DF2 missed our pass mark (0.2 eV and 25%, with differences under 50% off and 85% right in sign). RPBE met it. Trends between faces are barely tested. No measured case had a halogen, a precursor or a large ligand, or was on Mo or a silicide.", "A random 162 steps were searched again on PET-MAD alone, about three times as hard and from another seed. In rev-vdW-DF2 its top was over 0.1 eV lower (about 14% of a typical barrier) in 24, and that much higher in 11. Only 10 of the lower ones were converged saddles that lead to the products, and those were at most 0.5 eV lower.", "As a test of the program alone, VASP made r²SCAN+rVV10 single points on the same structures for 1099 steps of smaller fragments without spin. Its barriers differed from our DFT code's by a mean 0.004 eV (0.6% of their mean size), and by at most 0.03."], "outcome": "The top is a saddle that was converged on DFT's forces, with a negative curvature along its mode. DFT relaxations from its two sides gave the structures before and after it. Those could stop at 0.05 eV/Å, so either may be a shelf and no true minimum.", "top_above_the_reactants_eV": {"rev-vdW-DF2": 1.07, "r²SCAN+rVV10": 1.12, "optB88-vdW": 1.16, "RPBE": 1.35, "range": "0.28 eV, 24% of their mean size (0.09 eV without RPBE)"}, "reaction_energy_eV": {"rev-vdW-DF2": 0.63, "r²SCAN+rVV10": 0.66, "optB88-vdW": 0.67, "RPBE": 0.65, "range": "0.04 eV, 6% of their mean size (0.04 eV without RPBE)", "signs": "agree"}, "rates": {"about": "By transition-state theory, at kT/h over the highest in free energy of the top and the two sides, with no tunnelling, diffusion or count of equivalent paths. Where two fragments meet, a constant is per site, and is to be multiplied by both coverages. The adsorbate's atoms vibrate harmonically on a rigid slab, with imaginary modes and those under 50 cm⁻¹ raised to that, which understates the entropy of what is loosely bound.", "°C": [200, 300, 400], "forward": {"rev-vdW-DF2_zero_point_change_to_the_top_eV": -0.1, "rev-vdW-DF2_prefactor_over_the_top_at_300_°C_per_s": "6.6e+11", "log10_rate_constant_per_s": {"rev-vdW-DF2": [1.5, 3.3, 4.6], "r²SCAN+rVV10": [1.0, 2.9, 4.2], "optB88-vdW": [0.5, 2.5, 3.9], "RPBE": [-1.6, 0.8, 2.5], "range": [3.1, 2.5, 2.1], "range_without_RPBE": [1.0, 0.8, 0.7]}}, "backward": {"rev-vdW-DF2_zero_point_change_to_the_top_eV": -0.05, "rev-vdW-DF2_prefactor_over_the_top_at_300_°C_per_s": "8.0e+11", "log10_rate_constant_per_s": {"rev-vdW-DF2": [7.8, 8.5, 9.0], "r²SCAN+rVV10": [7.6, 8.3, 8.9], "optB88-vdW": [7.3, 8.1, 8.6], "RPBE": [5.0, 6.2, 7.1], "range": [2.8, 2.3, 1.9], "range_without_RPBE": [0.5, 0.4, 0.4]}}}, "in_rev-vdW-DF2": {"apart": {"Si2H6*": "no bond to the slab", "I*": "I to 1 Si", "HI*": "no bond to the slab", "SiH3SiH2*": "Si to 1 Si"}, "along_the_path": {"before": {"eV_against_the_top_on_the_structures_mesh": -0.49, "parting_Si5–H7_Å": 1.53, "forming_H7–I9_Å": 3.31, "bonded": "I to 1 Si"}, "top": {"eV_against_the_top_on_the_structures_mesh": 0.0, "parting_Si5–H7_Å": 1.81, "forming_H7–I9_Å": 2.02, "bonded": "Si to 1 Si; I to 1 Si"}, "after": {"eV_against_the_top_on_the_structures_mesh": -0.51, "parting_Si5–H7_Å": 4.12, "forming_H7–I9_Å": 1.69, "bonded": "Si to 1 Si"}}, "at_the_top": {"bonds_to_the_slab_Å": {"Si5–Si(s)": [2.5], "I9–Si(s)": [3.04]}, "own_bonds_Å": {"Si1–H2": 1.49, "Si1–H3": 1.5, "Si1–H4": 1.49, "Si1–Si5": 2.35, "Si5–H6": 1.51, "Si5–H7": 1.81, "Si5–H8": 1.5, "H7–I9": 2.02}, "bader_charge_e": -0.27, "bader_charges_e": {"Si1": 2.02, "H2": -0.64, "H3": -0.65, "H4": -0.65, "Si5": 1.36, "H6": -0.62, "H7": -0.18, "H8": -0.62, "I9": -0.28}, "work_function_eV": {"clean": 4.58, "with_it": 4.76}, "largest_move_of_a_slab_atom_Å": 0.11, "wavenumbers_cm-1": "565i 22 39 51 60 72 97 148 181 234 413 417 446 484 547 629 703 841 880 895 907 990 2043 2115 2120 2141 2160", "structure_Å": "Si1 0.00 0.00 3.10; H2 -0.40 0.09 4.54; H3 1.34 0.65 2.93; H4 -1.00 0.72 2.26; Si5 0.15 -2.25 2.43; H6 1.56 -2.61 2.01; H7 -1.57 -2.38 1.86; H8 -0.23 -3.23 3.50; I9 -3.40 -2.05 2.63; Si(s) -0.61 -2.43 0.06; Si(s) -3.22 -1.61 -0.37"}}, "notes": ["Si2H6* is taken as it lands from the gas, with no full bond from its Si to the slab. A form with one may be much lower, and may be the one in which it lands on another face."], "run_times": ["a search for a fragment's poses with the learned potential PET-MAD (92 atoms): 175 s on 16 vCPUs (AMD EPYC).", "a search for a step's saddles with the learned potential PET-MAD (93 atoms): 4,145 s on 16 vCPUs (AMD EPYC).", "rev-vdW-DF2 search for a saddle and its ends in our DFT code, with the learned potential PET-MAD choosing the steps, 2 runs (93 atoms): 511 to 983 s each on 16 vCPUs (AMD EPYC).", "rev-vdW-DF2 relaxation of a slab in our DFT code (84 atoms): 23 s on 16 vCPUs (AMD EPYC).", "rev-vdW-DF2 single point on a slab in our DFT code, with a search for lower electronic states, 3 runs (84 to 93 atoms): 16 to 298 s each on 16 vCPUs (AMD EPYC).", "r²SCAN+rVV10 single point on a slab in our DFT code, with a search for lower electronic states, 2 runs (84 to 93 atoms): 92 to 126 s each on 16 vCPUs (AMD EPYC).", "optB88-vdW single point on a slab in our DFT code, with a search for lower electronic states, 2 runs (84 to 93 atoms): 29 to 58 s each on 16 vCPUs (AMD EPYC).", "RPBE single point on a slab in our DFT code, with a search for lower electronic states, 2 runs (84 to 93 atoms): 41 to 44 s each on 16 vCPUs (AMD EPYC).", "searches for saddles and their ends with a learned potential, and not DFT (93 atoms): 8 s on one shared H100.", "rev-vdW-DF2 force constants of an adsorbate by finite differences in our DFT code, 2 runs (93 atoms): 281 to 460 s each on 16 vCPUs (AMD EPYC)."]}